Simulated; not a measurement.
{"formula": "RuRh2Pt9", "space_group": "P4/mmm", "property": "altermagnetism and spin splitting", "method": {"name": "r²SCAN", "program": "dft", "known_error": "Its classing of a given order agreed with a second analysis for all 137 antiferromagnets in our tests, so it is as sure as the calculated order and structure."}, "notes": ["In the calculated order, spins are opposed in half of the Ru–Ru pairs at 3.91 Å and in all at 5.54 Å. The real crystal's pattern can be another.", "The values leave out spin–orbit coupling.", "The remaining notes are on the crystal's structure and ground state.", "The magnetic orders were compared without spin–orbit coupling, which is strong on Ru, and can change which is lowest.", "r²SCAN can give a metal moments that are too large, or that the real one lacks, and can choose the wrong order."], "values": {"is_altermagnet": false, "largest_spin_moment_within_a_sphere_μB": 1.71}, "structure": {"cell": {"a": 3.914, "c": 11.71}, "sites": [["Ru", "1a", 0, 0, 0], ["Rh", "2g", 0, 0, 0.3345], ["Pt", "1c", 0.5, 0.5, 0], ["Pt", "2e", 0, 0.5, 0.5], ["Pt", "2h", 0.5, 0.5, 0.3328], ["Pt", "4i", 0, 0.5, 0.1656]], "relaxed_in": "r²SCAN", "starting_structure": "a calculated one from the Alexandria database"}, "ground_state": {"method": "r²SCAN", "program": "dft", "energy_above_hull_meV_per_atom": 24, "magnetic_order": "antiferromagnetic"}, "notes_on_the_results": {"notes": ["It isn't an altermagnet, since a translation takes one spin's atoms to the other's, which makes the two spins' bands the same at every k-point. None of the orders that were searched is one."]}}